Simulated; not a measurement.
{"formula": "C24H40CoN2Si2", "space_group": "P-1", "property": "Bader charges", "method": {"name": "r²SCAN+rVV10, with Bader's analysis of the density", "program": "our DFT code", "known_error": "In our tests on over 100 crystals, our DFT code's and VASP's mean charges of an element differed by 0.01 e in the median, and by about 0.3 e at most, in perchlorates, where our DFT code's match a calculation with all the electrons."}, "notes": ["Sites are numbered by element in the order of the structure's list, and are given only where an element's atoms differ by 0.05 e or more.", "A Bader charge is not an oxidation state: in a salt it's usually smaller, and in an alloy it also counts how the atoms share the space.", "Our own script averages the atoms' charges, and gives any maximum of the density on a bond between two like atoms of a non-metal or metalloid to those atoms.", "The remaining notes are on the crystal's structure and ground state.", "Without a U, the gap in r²SCAN+rVV10 of a compound with moments on an open d shell can be several times too narrow.", "r²SCAN+rVV10 can choose the wrong magnetic order, or give one to a crystal that really has none."], "caution": "The crystal's structure or ground state is in some doubt; see the notes after the results.", "values": {"mean_charges_e": {"N": -1.19, "H": 0.03, "Co": 0.79, "Si": 2.94, "C": -0.23}, "charges_of_unlike_sites_e": {"H1": 0.05, "H2": 0.02, "H3": 0.03, "H4": 0.07, "H5": 0.03, "H6": 0.02, "H7": 0.07, "H8": 0.02, "H9": 0.04, "H10": 0.02, "H11": 0.01, "H12": 0.03, "H13": 0.02, "H14": 0.05, "H15": 0.01, "H16": 0.01, "H17": 0.03, "H18": 0.01, "H19": 0.01, "H20": 0.03, "C1": -0.16, "C2": -0.15, "C3": -0.8, "C4": -0.76, "C5": -0.8, "C6": -0.08, "C7": -0.18, "C8": 0.33, "C9": 0.38, "C10": 0.35, "C11": -0.76, "C12": -0.08}, "mean_basin_volumes_Å3": {"N": 10.5, "H": 7.1, "Co": 10.9, "Si": 4.5, "C": 11.5}}, "structure": {"cell": {"a": 7.61, "b": 9.224, "c": 10.204, "alpha": 105.52, "beta": 109.3, "gamma": 103.06}, "sites": [["N", "2i", 0.2399, 0.14, 0.475], ["H", "2i", 0.0207, 0.7632, 0.6408], ["H", "2i", 0.0665, 0.6197, 0.3343], ["H", "2i", 0.0935, 0.5881, 0.1644], ["H", "2i", 0.1232, 0.0725, 0.7863], ["H", "2i", 0.1429, 0.9738, 0.5641], ["H", "2i", 0.1719, 0.6493, 0.6087], ["H", "2i", 0.2114, 0.3144, 0.0412], ["H", "2i", 0.2176, 0.5107, 0.2947], ["H", "2i", 0.2031, 0.895, 0.4133], ["H", "2i", 0.2414, 0.2629, 0.6778], ["H", "2i", 0.281, 0.8466, 0.7403], ["H", "2i", 0.2871, 0.3831, 0.5743], ["H", "2i", 0.3692, 0.5873, 0.0277], ["H", "2i", 0.3934, 1.0028, 0.1148], ["H", "2i", 0.3958, 0.0174, 0.5921], ["H", "2i", 0.408, 0.5482, 0.8623], ["H", "2i", 0.4337, 0.2904, 0.2645], ["H", "2i", 0.4773, 0.3202, 0.6726], ["H", "2i", 0.497, 0.7468, -0.0077], ["H", "2i", 0.5113, 0.3839, 0.4687], ["Co", "1a", 0, 0, 0], ["Si", "2i", 0.1339, 0.6593, 0.8424], ["C", "2i", 0.0234, 0.09, 0.8388], ["C", "2i", 0.07, 0.2183, 0.9751], ["C", "2i", 0.0803, 0.533, 0.2447], ["C", "2i", 0.0984, 0.8019, 0.9912], ["C", "2i", 0.153, 0.7368, 0.6946], ["C", "2i", 0.1778, 0.0099, 0.2177], ["C", "2i", 0.2462, 0.9497, 0.1068], ["C", "2i", 0.2459, 0.9992, 0.5132], ["C", "2i", 0.2886, 0.1515, 0.3565], ["C", "2i", 0.3165, 0.2843, 0.6065], ["C", "2i", 0.3737, 0.6324, 0.9398], ["C", "2i", 0.4184, 0.2838, 0.3645]], "relaxed_in": "r²SCAN+rVV10", "starting_structure": "a measured one from the Crystallography Open Database"}, "ground_state": {"method": "r²SCAN+rVV10", "program": "our DFT code", "energy_above_hull_meV_per_atom": 182, "magnetic_order": "ferromagnetic", "kind_of_order_is_decided_in_this_method": false}, "notes_on_the_results": {"notes": ["The remaining notes are on the crystal's structure and ground state.", "Its volume ends 6% smaller than in the measured structure from which it began. The calculation leaves out thermal and zero-point expansion.", "The magnetic order is undecided, since the lowest states are too close to rank with confidence. The spins lie 7.6 Å or more apart and hardly couple, so they would be paramagnetic at all but the lowest temperatures."]}, "run_times": {"this_property": ["Our DFT code, r²SCAN+rVV10 single point with Bader charges (69 atoms, 96 k-points, spin-polarised): 2.6 min on 16 vCPUs (AMD EPYC)."]}}